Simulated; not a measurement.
{"series": "Binding of Cl⁻, to give Ag(I) with n × chloride, at a net charge of +1 − n", "what_changes": "the number of ligands, n", "about": "These values are gathered from the members' own records, and the series may have further members that aren't given here. A pair of members is compared in the methods that have both. The methods disagree on it if two put it in opposite orders, each by more than any stated margin, and it's otherwise too close to tell if one is within that margin. Signs are counted likewise. A percentage is null where the mean size is within the margin. Agreement between methods doesn't show that they're right.", "quantities": [{"quantity": "log₁₀ K of binding, with 12 outer waters", "methods_and_checks": ["Single points in def2-TZVPD and SMD water, with any CCSD(T) in a local approximation (DLPNO) and near its basis limit, on B3LYP-D4's structures and vibrations of the lowest forms that a learned potential proposed, at 25 °C. Any CCSD(T) has ωB97M-V's outer waters. All methods share their arrangements, which scatter by about 6 kJ/mol a solute, so small differences between members may be chance. Against 553 binding constants that were measured, or follow from measured constants, ωB97M-V's values with 12 outer waters were 2.5 powers of ten off on average (50% of their mean size), with a mean error of +1.8. The other methods' average misses were: PBE0-D3(BJ) 3.3, r²SCAN-D4 2.9, CCSD(T) 2.5 (on 131). Between like-charged cases that differ only in the ion or the ligand, the 2741 changes were off by 67% of their measured mean size, and 92% of the 1754 of a power of ten or more had the right sign. Within one oxidation state, the 2708 changes were off by 67% of their measured mean size, and 92% of the 1736 of a power of ten or more had the right sign. The check of ωB97M-V, whose marks were 2 powers of ten, 50% and 85%, was missed."], "members": [{"member": "n = 1", "note": "[Ag(H₂O)₄]⁺ + Cl⁻ ⇌ [AgCl(H₂O)₃] + H₂O. Its record lists a doubt.", "ωB97M-V": 2.0, "PBE0-D3(BJ)": 2.8, "r²SCAN-D4": 1.9}, {"member": "n = 2", "note": "[AgCl(H₂O)₃] + Cl⁻ ⇌ [AgCl₂]⁻ + 3 H₂O.", "ωB97M-V": 1.9, "PBE0-D3(BJ)": 3.6, "r²SCAN-D4": 2.7}, {"member": "n = 3", "note": "[AgCl₂]⁻ + Cl⁻ + H₂O ⇌ [AgCl₃(H₂O)]²⁻.", "ωB97M-V": -1.9, "PBE0-D3(BJ)": -4.3, "r²SCAN-D4": -2.9}], "agreement": {"margin": 0.5, "all methods": {"on_each_member's_sign": {"agree": 3, "disagree": 0}, "on_each_pair's_order": {"agree": 2, "disagree": 0, "too_close_to_tell": 1}}, "PBE0-D3(BJ) against ωB97M-V": {"on_each_member's_sign": {"agree": 3, "disagree": 0}, "on_each_pair's_order": {"agree": 2, "disagree": 0, "too_close_to_tell": 1}, "mean_difference": 0.0333, "mean_absolute_difference_as_percent_of_the_mean_size": 84.5, "mean_absolute_difference_in_changes_between_members_as_percent_of_their_mean_size": 105.1}, "r²SCAN-D4 against ωB97M-V": {"on_each_member's_sign": {"agree": 3, "disagree": 0}, "on_each_pair's_order": {"agree": 2, "disagree": 0, "too_close_to_tell": 1}, "mean_difference": -0.1, "mean_absolute_difference_as_percent_of_the_mean_size": 32.8, "mean_absolute_difference_in_changes_between_members_as_percent_of_their_mean_size": 46.2}}}, {"quantity": "log₁₀ K of binding, with no outer waters", "methods_and_checks": ["Single points in def2-TZVPD and SMD water, with any CCSD(T) in a local approximation (DLPNO) and near its basis limit, on B3LYP-D4's structures and vibrations of the lowest forms that a learned potential proposed, at 25 °C. Each species' form was chosen by ωB97M-V, allowing for outer waters, and so needn't be its lowest without them, or in another method. Against 553 binding constants that were measured, or follow from measured constants, ωB97M-V's values with no outer waters were 9.3 powers of ten off on average (185% of their mean size), with a mean error of +9.3. The other methods' average misses were: PBE0-D3(BJ) 10.0, r²SCAN-D4 10.1, LC-ωPBE-D3(BJ) 10.4, CCSD(T) 9.1 (on 188). Between like-charged cases that differ only in the ion or the ligand, the 2741 changes were off by 121% of their measured mean size, and 93% of the 1754 of a power of ten or more had the right sign. Within one oxidation state, the 2708 changes were off by 120% of their measured mean size, and 93% of the 1736 of a power of ten or more had the right sign. The check of ωB97M-V, whose marks were 2 powers of ten, 50% and 85%, was missed."], "members": [{"member": "n = 1", "note": "[Ag(H₂O)₅]⁺ + Cl⁻ ⇌ [AgCl(H₂O)₂] + 3 H₂O. Its record lists a doubt.", "ωB97M-V": 12.7, "PBE0-D3(BJ)": 14.3, "r²SCAN-D4": 13.7, "LC-ωPBE-D3(BJ)": 14.2, "CCSD(T)": 15.8}, {"member": "n = 2", "note": "[AgCl(H₂O)₂] + Cl⁻ ⇌ [AgCl₂]⁻ + 2 H₂O.", "ωB97M-V": 10.8, "PBE0-D3(BJ)": 12.2, "r²SCAN-D4": 11.9, "LC-ωPBE-D3(BJ)": 11.9, "CCSD(T)": 12.9}, {"member": "n = 3", "note": "[AgCl₂]⁻ + Cl⁻ ⇌ [AgCl₃]²⁻.", "ωB97M-V": 0.3, "PBE0-D3(BJ)": -0.6, "r²SCAN-D4": -0.2, "LC-ωPBE-D3(BJ)": -0.5, "CCSD(T)": -1.0}], "agreement": {"margin": 0.5, "all methods": {"on_each_member's_sign": {"agree": 2, "disagree": 0, "too_close_to_tell": 1}, "on_each_pair's_order": {"agree": 3, "disagree": 0}}, "PBE0-D3(BJ) against ωB97M-V": {"on_each_member's_sign": {"agree": 2, "disagree": 0, "too_close_to_tell": 1}, "on_each_pair's_order": {"agree": 3, "disagree": 0}, "mean_difference": 0.7, "mean_absolute_difference_as_percent_of_the_mean_size": 16.4, "mean_absolute_difference_in_changes_between_members_as_percent_of_their_mean_size": 20.2}, "r²SCAN-D4 against ωB97M-V": {"on_each_member's_sign": {"agree": 2, "disagree": 0, "too_close_to_tell": 1}, "on_each_pair's_order": {"agree": 3, "disagree": 0}, "mean_difference": 0.533, "mean_absolute_difference_as_percent_of_the_mean_size": 10.9, "mean_absolute_difference_in_changes_between_members_as_percent_of_their_mean_size": 12.9}, "LC-ωPBE-D3(BJ) against ωB97M-V": {"on_each_member's_sign": {"agree": 2, "disagree": 0, "too_close_to_tell": 1}, "on_each_pair's_order": {"agree": 3, "disagree": 0}, "mean_difference": 0.6, "mean_absolute_difference_as_percent_of_the_mean_size": 14.3, "mean_absolute_difference_in_changes_between_members_as_percent_of_their_mean_size": 18.5}, "CCSD(T) against ωB97M-V": {"on_each_member's_sign": {"agree": 2, "disagree": 0, "too_close_to_tell": 1}, "on_each_pair's_order": {"agree": 3, "disagree": 0}, "mean_difference": 1.3, "mean_absolute_difference_as_percent_of_the_mean_size": 27.3, "mean_absolute_difference_in_changes_between_members_as_percent_of_their_mean_size": 35.5}}}, {"quantity": "the product's shortest bond from the centre to that ligand, in Å", "methods_and_checks": ["B3LYP-D4 in C-PCM water, with no outer waters. Each species' form was chosen by ωB97M-V, allowing for outer waters, and so needn't be its lowest without them, or in another method."], "members": [{"member": "n = 1", "note": "In [AgCl(H₂O)₂].", "B3LYP-D4": 2.389}, {"member": "n = 2", "note": "In [AgCl₂]⁻.", "B3LYP-D4": 2.374}, {"member": "n = 3", "note": "In [AgCl₃]²⁻.", "B3LYP-D4": 2.554}]}]}